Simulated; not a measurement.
{"material": "amorphous SiO₂/largely crystalline HfO₂ with an oxide layer of 75% Tb and 25% Y", "family": "dipole layers between amorphous silica and largely crystalline hafnia", "design": {"dopant": "Tb", "codopant": "Y", "share": 25}, "added_cations_1e14_per_cm2": {"Tb": 5.44, "Y": 1.81}, "method": "Learned potentials made this structure. NEP89 quenched the two films, and PET-MAD relaxed them, and then, with every mass set to 25 u, melted the middle of the stack at 5000 K, held it at 3200 K for 4.5 ps, cooled it to 1400 K in 9 ps and then to 100 K, and relaxed it. r²SCAN in our DFT code at 500 eV (PAW, Γ point, dipole correction) then relaxed it for up to 12 steps, towards 0.12 eV/Å. Atoms tagged 0 stayed where the potentials put them, and those tagged 2 moved as one body. The undoped stacks' and crystalline oxides' values were calculated beforehand in our DFT code, with the same PAW files. A threshold shift is the vacuum step of a blank, which is the same stack with a layer of HfO₂, less this stack's. The learned potential is poor for open 4f shells, so it melted Y in place of Tb, and only the DFT relaxation tells the two apart. There Tb is trivalent, with its 4f electrons held in the core, so their levels are left out of the gap.", "check_against_measurements": "This method missed its check: for six elements, differences between mean shifts were 0.32 V off, where 0.25 was allowed and predicting no change gives 0.44. That supports a large change's direction, and not its size. The other quantities are unchecked. No measured shift was compared for Tb. Measured with Y alone, in other stacks: −0.14 V for 0.1 nm of its oxide, and −0.22 V for 0.7 nm (Zheng et al., IEEE Transactions on Electron Devices, 2022).", "limits": "There is no silicon channel, gate metal or fixed charge, and the layer was put at the interface by hand. The potentials have no explicit long-range electrostatics. PET-MAD's energies favour large dipoles more than r²SCAN's do, so it probably exaggerates differences between layers. The slab's free faces can set its gap. The melt's height is fixed by an assumed volume for each oxide, which the added thickness mostly repeats.", "note": "This is one small glass. Its step scatters from glass to glass by 0.6 to 1.2 V, depending on the layer, so only the mean of many is a prediction. A state's shares are as our DFT code divides it among the atoms, and another division would give other shares.", "caution": "Some of these results are doubtful; see the notes after them.", "zero_of_the_shifts": "The blank only adds HfO₂ to HfO₂, which should shift nothing, yet its vacuum step lies 0.26 ± 0.05 V from that of the stack with no layer, for an unknown cause. So the zero of these shifts is unsure by about that much, and those from the blank were mostly more negative than the measured ones.", "threshold_shift_of_all_cells_V": {"mean": -0.45, "standard_error": 0.07, "cells": 126, "mean_from_the_stack_with_no_layer": -0.193}, "r2SCAN": {"vacuum_step_hafnia_less_silica_eV": -0.085, "slab_gap_eV": 4.039, "highest_filled_state_shares": {"Si": 0.0, "O": 0.95, "Hf": 0.04, "Tb": 0.0, "Y": 0.0}, "lowest_empty_state_shares": {"Si": 0.18, "O": 0.64, "Hf": 0.02, "Tb": 0.08, "Y": 0.08}, "threshold_shift_V": -1.181, "largest_force_left_eV_per_angstrom": 0.102, "dopants": {"Tb": {"effective_coordination_number": 5.21, "oxygen_bond_angstrom": 2.256, "share_of_its_oxygens_on_Si": 0.42, "share_of_its_oxygens_on_Hf": 0.54}, "Y": {"effective_coordination_number": 4.55, "oxygen_bond_angstrom": 2.226, "share_of_its_oxygens_on_Si": 0.3, "share_of_its_oxygens_on_Hf": 0.5}}, "Si_O_Si_bridges": 42, "oxygens_on_one_Si": 10, "O_O_bonds": 0}, "structure_from_the_learned_potentials": {"cell_angstrom": [10.5, 10.5, 29.0], "elements": "Si O Si O O O O O O Si O O Si O O O Si O O O Si O O O Si O O O O O Si O Si Si Si Si Si Si O O O O O Si Si O O O Si O O Si O Si Si O O Si O Si O O O O Si O O O O O Si O O O O Hf O O O O Hf O O Hf O Hf Hf O O O O O Hf O Hf O Hf O Hf Hf Hf O Hf O Hf O Hf O Hf O O Hf O O Hf O Hf O O O O O O Hf Hf Hf Hf O O O O Hf O O O O O O O O O Hf O O O O O O Tb O Tb Tb O O O Tb Tb O O Y O Tb O Y", "tags": "11010110011110111000000011111010111100011100100100101001100110111001000112222112122212121111211211121212221122211211221112111221122222221111221211111111111111111111", "positions_angstrom": [[8.486, 3.17, 11.69], [8.604, 2.505, 13.124], [9.562, 9.841, 6.43], [0.097, 7.666, 11.13], [8.583, 8.67, 5.822], [9.922, 3.82, 11.265], [1.136, 1.974, 12.159], [3.155, 3.699, 7.985], [9.185, 4.072, 5.725], [3.119, 5.577, 11.389], [2.115, 9.979, 12.962], [3.675, 1.362, 13.401], [7.533, 8.142, 9.674], [2.905, 9.26, 7.718], [3.426, 0.259, 10.01], [5.656, 3.231, 10.009], [2.491, 9.941, 9.14], [1.441, 1.63, 7.421], [7.373, 2.01, 5.905], [2.531, 6.176, 7.435], [7.741, 3.559, 6.356], [5.068, 5.57, 7.715], [2.299, 7.861, 5.494], [6.284, 1.317, 8.176], [0.87, 0.501, 12.762], [1.299, 2.827, 9.691], [8.829, 9.119, 9.854], [4.62, 5.041, 11.716], [7.341, 9.743, 12.158], [8.574, 0.166, 7.447], [6.092, 8.803, 11.965], [7.752, 3.458, 8.012], [3.638, 10.249, 13.537], [6.895, 2.558, 9.127], [5.625, 3.826, 11.542], [4.327, 2.712, 14.092], [7.122, 0.737, 6.92], [2.515, 6.272, 5.817], [0.587, 4.054, 7.44], [0.572, 5.63, 15.142], [5.473, 2.95, 12.87], [3.253, 5.709, 9.773], [2.121, 0.061, 5.517], [1.067, 1.28, 5.852], [7.64, 6.205, 11.98], [4.037, 5.784, 5.34], [10.129, 0.573, 5.517], [0.978, 9.605, 9.543], [3.575, 5.255, 8.269], [0.416, 9.106, 6.942], [7.214, 4.476, 11.692], [7.108, 8.424, 6.521], [8.841, 5.886, 12.933], [5.492, 5.781, 6.154], [1.964, 9.177, 6.392], [6.081, 8.564, 10.34], [4.744, 9.306, 12.748], [1.657, 3.068, 8.157], [7.347, 8.009, 8.08], [0.951, 3.244, 11.189], [7.852, 6.721, 10.454], [6.373, 9.893, 6.361], [4.956, 2.258, 15.503], [2.657, 6.77, 12.298], [10.297, 9.093, 10.554], [0.985, 2.749, 5.143], [1.237, 5.369, 5.269], [7.938, 2.307, 10.399], [6.233, 7.219, 5.888], [6.572, 4.59, 5.828], [0.334, 4.105, 5.84], [6.492, 7.243, 12.654], [2.347, 9.306, 18.081], [2.456, 8.134, 22.037], [0.693, 3.201, 23.852], [4.205, 7.02, 22.324], [5.951, 5.614, 21.838], [4.173, 1.533, 20.194], [5.853, 1.307, 18.207], [7.71, 0.394, 23.789], [5.897, 0.074, 19.792], [4.201, 3.205, 23.85], [0.7, 0.392, 23.795], [4.199, 1.769, 22.325], [9.494, 3.858, 17.946], [0.705, 7.018, 22.33], [9.517, 5.324, 19.627], [7.697, 3.203, 23.848], [7.806, 4.206, 19.864], [9.654, 6.611, 18.022], [0.867, 1.537, 20.147], [9.512, 1.379, 18.392], [9.448, 4.353, 23.425], [7.02, 9.7, 14.862], [5.994, 5.272, 19.716], [2.444, 0.357, 21.84], [9.362, 10.485, 19.758], [4.183, 6.88, 16.065], [7.796, 2.695, 18.409], [2.447, 4.352, 23.425], [2.479, 0.096, 19.74], [5.949, 2.885, 22.03], [0.708, 8.062, 18.552], [4.198, 5.644, 23.791], [0.695, 1.767, 22.323], [4.212, 8.452, 23.852], [7.686, 7.876, 18.313], [0.691, 6.74, 20.195], [5.95, 4.354, 23.419], [7.705, 8.453, 23.85], [5.956, 8.137, 22.028], [9.886, 7.115, 15.812], [0.756, 4.209, 19.781], [9.448, 5.613, 21.844], [2.468, 5.361, 19.698], [4.173, 4.174, 19.944], [9.458, 9.605, 23.421], [9.459, 8.135, 22.036], [2.585, 1.352, 18.106], [5.971, 3.798, 18.199], [9.402, 9.092, 18.269], [0.71, 8.45, 23.857], [6.052, 6.591, 18.264], [4.232, 2.753, 18.521], [0.709, 2.641, 18.383], [7.701, 1.769, 22.319], [5.958, 9.602, 23.42], [7.843, 6.741, 20.096], [4.254, 9.48, 19.797], [5.953, 0.36, 21.838], [7.696, 5.646, 23.797], [7.705, 7.02, 22.324], [4.202, 0.394, 23.793], [2.446, 2.881, 22.04], [9.454, 0.36, 21.834], [2.442, 5.609, 21.842], [4.136, 6.679, 20.145], [2.62, 3.958, 17.881], [10.276, 10.233, 11.791], [3.357, 3.957, 14.381], [0.699, 5.642, 23.802], [2.457, 9.603, 23.425], [7.655, 1.479, 20.154], [9.447, 2.887, 22.032], [7.505, 9.406, 19.779], [3.689, 9.931, 15.139], [0.706, 9.496, 20.016], [0.75, 2.044, 16.394], [0.497, 6.499, 12.811], [0.094, 0.665, 14.204], [9.59, 2.656, 15.206], [4.167, 7.848, 18.19], [6.052, 9.053, 17.414], [7.9, 7.278, 16.225], [2.23, 6.582, 18.09], [8.761, 9.841, 13.658], [2.701, 5.307, 15.98], [9.915, 8.055, 14.069], [1.882, 4.475, 11.673], [1.779, 10.487, 16.256], [0.651, 8.474, 16.444], [6.178, 0.659, 16.144], [7.9, 2.073, 16.344], [5.996, 7.843, 15.367]]}, "structure_after_r2SCAN": {"cell_angstrom": [10.5, 10.5, 29.0], "elements": "Si O Si O O O O O O Si O O Si O O O Si O O O Si O O O Si O O O O O Si O Si Si Si Si Si Si O O O O O Si Si O O O Si O O Si O Si Si O O Si O Si O O O O Si O O O O O Si O O O O Hf O O O O Hf O O Hf O Hf Hf O O O O O Hf O Hf O Hf O Hf Hf Hf O Hf O Hf O Hf O Hf O O Hf O O Hf O Hf O O O O O O Hf Hf Hf Hf O O O O Hf O O O O O O O O O Hf O O O O O O Tb O Tb Tb O O O Tb Tb O O Y O Tb O Y", "tags": "11010110011110111000000011111010111100011100100100101001100110111001000112222112122212121111211211121212221122211211221112111221122222221111221211111111111111111111", "positions_angstrom": [[8.658, 3.09, 11.589], [8.803, 2.385, 12.984], [9.562, 9.841, 6.43], [0.4, 7.703, 10.826], [8.583, 8.67, 5.822], [10.072, 3.818, 11.212], [1.27, 1.937, 12.164], [3.155, 3.699, 7.985], [9.185, 4.072, 5.725], [3.294, 5.504, 11.399], [2.304, 9.998, 12.901], [4.08, 1.297, 13.185], [7.682, 8.128, 9.63], [2.905, 9.26, 7.718], [3.571, 0.267, 9.969], [5.75, 3.126, 10.056], [2.57, 10.025, 9.109], [1.441, 1.63, 7.421], [7.373, 2.01, 5.905], [2.531, 6.176, 7.435], [7.741, 3.559, 6.356], [5.068, 5.57, 7.715], [2.299, 7.861, 5.494], [6.284, 1.317, 8.176], [0.994, 0.432, 12.698], [1.367, 2.753, 9.682], [8.962, 9.116, 9.754], [4.794, 4.962, 11.695], [7.535, 9.685, 12.052], [8.574, 0.166, 7.447], [6.271, 8.758, 11.882], [7.752, 3.458, 8.012], [3.878, 10.206, 13.339], [6.958, 2.51, 9.121], [5.815, 3.761, 11.56], [4.59, 2.61, 14.038], [7.122, 0.737, 6.92], [2.515, 6.272, 5.817], [0.587, 4.054, 7.44], [0.806, 5.51, 14.728], [5.836, 2.967, 12.946], [3.355, 5.699, 9.785], [2.121, 0.061, 5.517], [1.067, 1.28, 5.852], [7.804, 6.128, 11.831], [4.037, 5.784, 5.34], [10.129, 0.573, 5.517], [1.016, 9.88, 9.447], [3.575, 5.255, 8.269], [0.416, 9.106, 6.942], [7.402, 4.424, 11.558], [7.108, 8.424, 6.521], [8.944, 5.866, 12.866], [5.492, 5.781, 6.154], [1.964, 9.177, 6.392], [6.234, 8.5, 10.278], [4.856, 9.234, 12.485], [1.657, 3.068, 8.157], [7.347, 8.009, 8.08], [1.088, 3.196, 11.185], [8.071, 6.685, 10.34], [6.373, 9.893, 6.361], [5.06, 2.155, 15.52], [2.852, 6.681, 12.335], [10.436, 9.149, 10.433], [0.985, 2.749, 5.143], [1.237, 5.369, 5.269], [8.092, 2.248, 10.3], [6.233, 7.219, 5.888], [6.572, 4.59, 5.828], [0.334, 4.105, 5.84], [6.623, 7.13, 12.487], [2.791, 9.096, 17.684], [2.923, 7.859, 21.579], [1.16, 2.925, 23.394], [4.672, 6.745, 21.866], [6.417, 5.338, 21.38], [4.616, 1.292, 19.701], [6.303, 1.131, 17.824], [8.176, 0.118, 23.331], [6.356, -0.233, 19.32], [4.668, 2.929, 23.392], [1.166, 0.116, 23.337], [4.665, 1.494, 21.868], [9.834, 3.536, 17.254], [1.172, 6.742, 21.872], [9.934, 5.083, 19.202], [8.163, 2.928, 23.39], [8.27, 3.924, 19.348], [10.148, 6.343, 17.612], [1.275, 1.284, 19.696], [10.003, 1.112, 17.861], [9.914, 4.078, 22.967], [6.976, 9.18, 14.584], [6.442, 5.016, 19.226], [2.91, 0.082, 21.382], [9.859, 10.27, 19.316], [4.558, 6.7, 15.683], [8.164, 2.368, 17.929], [2.913, 4.077, 22.968], [2.949, -0.116, 19.315], [6.415, 2.61, 21.572], [1.177, 7.826, 18.172], [4.664, 5.369, 23.334], [1.161, 1.492, 21.865], [4.678, 8.177, 23.394], [8.093, 7.72, 18.023], [1.142, 6.476, 19.767], [6.416, 4.079, 22.962], [8.171, 8.178, 23.392], [6.422, 7.862, 21.571], [10.236, 6.982, 15.529], [1.135, 3.972, 19.27], [9.914, 5.338, 21.387], [2.921, 5.09, 19.261], [4.641, 3.92, 19.433], [9.924, 9.33, 22.963], [9.925, 7.86, 21.579], [2.975, 1.146, 17.668], [6.437, 3.601, 17.681], [9.853, 8.842, 17.826], [1.176, 8.174, 23.4], [6.503, 6.379, 17.787], [4.67, 2.535, 17.965], [1.159, 2.415, 17.922], [8.167, 1.494, 21.861], [6.424, 9.327, 22.962], [8.273, 6.463, 19.667], [4.666, 9.231, 19.473], [6.419, 0.085, 21.38], [8.162, 5.37, 23.339], [8.171, 6.745, 21.867], [4.668, 0.118, 23.336], [2.913, 2.606, 21.582], [9.92, 0.084, 21.376], [2.908, 5.334, 21.384], [4.603, 6.399, 19.689], [3.018, 3.78, 17.458], [10.393, 10.186, 11.739], [3.608, 3.849, 14.133], [1.166, 5.367, 23.344], [2.923, 9.327, 22.968], [8.144, 1.221, 19.668], [9.914, 2.612, 21.574], [8.055, 9.168, 19.526], [4.013, 9.919, 14.932], [1.162, 9.248, 19.61], [1.28, 1.986, 15.936], [0.632, 6.483, 12.546], [0.257, 0.51, 14.138], [9.888, 2.556, 15.075], [4.604, 7.652, 17.826], [6.488, 9.02, 17.444], [8.292, 7.173, 15.972], [2.681, 6.374, 17.709], [8.852, 9.817, 13.692], [2.917, 5.256, 15.636], [10.11, 8.044, 13.82], [2.039, 4.418, 11.623], [2.068, 10.322, 15.919], [1.159, 8.206, 16.047], [6.226, 0.255, 15.834], [8.167, 1.486, 15.862], [6.448, 7.152, 14.903]]}, "notes_on_the_results": {"known_limit": "Where our DFT code holds a lanthanide's 4f shell in the core, it uses pslibrary's PAW files with an added f projector. That projector was set by agreement with VASP, so a repeat in VASP isn't wholly independent. "}, "run_times": ["melt and quench of 2 cells with the learned potential PET-MAD, 64 runs (164 atoms): 2,499 to 4,549 s each on 4 vCPUs (AMD EPYC, Intel Xeon).", "r²SCAN relaxation in our DFT code, 127 runs (164 atoms): 147 to 1,082 s each on 16 vCPUs (AMD EPYC, Intel Xeon).", "HSE06 single point in our DFT code, 4 runs (164 atoms): 562 to 1,181 s each on 16 vCPUs (AMD EPYC, Intel Xeon)."]}